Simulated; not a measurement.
{"formula": "Ba4AgAu2", "space_group": "Pnma", "property": "Mössbauer parameters", "of": {"nucleus": "197Au"}, "method": {"name": "r²SCAN", "program": "dft", "known_error": "Those of linear gold(I) were 11 to 38% too small, and those of square-planar gold(III) up to 1.9 mm/s off, most of all where the measured one is near zero."}, "notes": ["Spin–orbit coupling is left out, which can move the gradients at and beside Au. In our tests it moved some heavy elements' by next to nothing, and Bi's in Bi₂Se₃ by over half.", "Where the asymmetry is near 1, the signs and Vzz's axis say little.", "The line was fitted to shifts from −1.47 to +2.45 mm/s, so one outside that range may be further off."], "caution": "Some of these results are doubtful; see the notes after them.", "values": {"sites": {"Au1": {"isomer_shift_mm_per_s": null, "quadrupole_splitting_mm_per_s": -0.49, "Vzz_1e21_V_per_m2": -4.39, "asymmetry": 0.6, "Vzz_axis": "towards a neighbouring Ba"}, "Au2": {"isomer_shift_mm_per_s": null, "quadrupole_splitting_mm_per_s": 0.67, "Vzz_1e21_V_per_m2": 5.48, "asymmetry": 0.99}}}, "structure": {"cell": {"a": 15.717, "b": 4.663, "c": 15.863}, "sites": [["Ba", "4c", 0.0303, 0.25, 0.1223], ["Ba", "4c", 0.2125, 0.25, 0.7441], ["Ba", "4c", 0.2551, 0.25, 0.4774], ["Ba", "4c", 0.4658, 0.25, 0.8845], ["Ag", "4c", 0.3693, 0.25, 0.0898], ["Au", "4c", 0.1076, 0.25, 0.925], ["Au", "4c", 0.1508, 0.25, 0.2981]], "relaxed_in": "r²SCAN", "starting_structure": "a calculated one from the Alexandria database"}, "ground_state": {"method": "r²SCAN", "program": "dft", "energy_above_hull_meV_per_atom": 26, "magnetic_order": "none"}, "notes_on_the_results": {"notes": ["The parameters are for atoms at rest. Velocities are for the γ ray of 77.3 keV. The splitting has the sign of eQVzz, for the ground level's tabulated quadrupole moment Q of +547 mb (Stone, IAEA, INDC(NDS)-0833, 2021). A site's number counts its element's sites in the structure's order.", "At Au1 the isomer shift comes out as +8.71 mm/s.", "At Au1, a coarser mesh of k-points changes the quadrupole splitting by 0.04 mm/s.", "At Au2 the isomer shift comes out as +8.67 mm/s.", "At Au2 the asymmetry is so near 1 that the quadrupole splitting and Vzz have no sign.", "By Löwdin's projections in the DFT code, Au1's d orbitals hold 9.71 electrons, and dxy + dx²−y² − (dxz + dyz)/2 − dz² is 0.00, with z along the axis of Vzz; Au2's d orbitals hold 9.70 electrons, and dxy + dx²−y² − (dxz + dyz)/2 − dz² is 0.00, with z along the axis of Vzz. These counts move charge from anions to cations, so they compare only between sites with like neighbours, and to about 0.03 electron. A positive imbalance makes Vzz more positive, but uneven p orbitals, which aren't counted, often outweigh it.", "The isomer shift is against a source in Pt, from the density at the nucleus by a straight line that is fitted to the measured shifts of 12 sites. It misses those by nearly a fifth of their range, so the shift isn't given as a value."]}, "run_times": {"this_property": ["r²SCAN single point with electric field gradients (28 atoms, 108 k-points): 30 s on 16 vCPUs (Intel Xeon).", "r²SCAN single point with electric field gradients on a coarser k-mesh as a check (28 atoms, 48 k-points): 2.7 min on 4 vCPUs (Intel Xeon).", "r²SCAN single point (28 atoms, 96 k-points): 2.1 min on 16 vCPUs (Intel Xeon).", "Together these used 52 vCPU-minutes."]}}